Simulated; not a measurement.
{"formula": "NiPd4Cu4", "space_group": "I4/mmm", "property": "altermagnetism and spin splitting", "method": {"name": "r²SCAN", "program": "dft", "known_error": "Its classing of a given order agreed with a second analysis for all 137 antiferromagnets in our tests, so it is as sure as the calculated order and structure."}, "notes": ["The remaining notes are on the crystal's structure and ground state.", "r²SCAN can give a metal moments that are too large, or that the real one lacks, and can choose the wrong order."], "values": {"is_altermagnet": false, "largest_spin_moment_within_a_sphere_μB": 0.94}, "structure": {"cell": {"a": 7.841, "c": 3.813}, "sites": [["Ni", "2a", 0, 0, 0], ["Pd", "8i", 0.3205, 0, 0], ["Cu", "8h", 0.3374, 0.3374, 0]], "relaxed_in": "r²SCAN", "starting_structure": "a calculated one from the Alexandria database"}, "ground_state": {"method": "r²SCAN", "program": "dft", "energy_above_hull_meV_per_atom": 44, "magnetic_order": "antiferromagnetic"}, "notes_on_the_results": {"notes": ["In the calculated order, spins are parallel out to 3.81 Å, and opposed in all of the Ni–Ni pairs at 5.86 Å and in none at 7.63 Å. The real crystal's pattern can be another.", "It isn't an altermagnet, since a translation takes one spin's atoms to the other's, which makes the two spins' bands the same at every k-point. None of the orders that were searched is one."]}}